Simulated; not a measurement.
{"formula": "IrAl", "space_group": "Pm-3m", "property": "core-level binding energy in X-ray photoemission", "of": {"line": "Al 2p3/2"}, "method": {"name": "HSE06 without the valence electrons' spin–orbit coupling, with a core electron lifted to the Fermi level on one atom in a supercell of 32 atoms, and the valence electrons relaxed (ΔSCF)", "program": "dft", "known_error": "In our tests without moments, this calculation in HSE06 missed 25 measured lines of B to Ti by 0.45 eV on average, mostly on the low side."}, "notes": ["The energies are the calculation's own, with no measured line to set their scale. In the supercell, the DFT code's search for a lower state of the electrons was off. Satellites, vibrations and surfaces are left out."], "structure": {"cell": {"a": 2.993}, "sites": [["Ir", "1a", 0, 0, 0], ["Al", "1b", 0.5, 0.5, 0.5]], "relaxed_in": "r²SCAN", "starting_structure": "a calculated one from the Materials Project"}, "values": {"binding_energy_from_the_fermi_level_eV": 73.86, "counted_from": "the Fermi level"}, "ground_state": {"method": "r²SCAN", "program": "dft", "energy_above_hull_meV_per_atom": 0, "magnetic_order": "none"}, "notes_on_the_results": {"notes": ["The same calculation in plain r²SCAN gives 75.18 eV. Part of that difference is the core's own, and alike in all of the element's crystals."]}, "run_times": {"this_property": ["HSE06 single point (2 atoms, 1,024 k-points): 14 s on 16 vCPUs (AMD EPYC).", "HSE06 ΔSCF core-level binding energy from a ground state and a spin-polarised core-hole run (32 atoms, 4×4×4 k-mesh): 5.4 min on 16 vCPUs (AMD EPYC).", "r²SCAN single point (2 atoms, 1,024 k-points): 3 s on 4 vCPUs (AMD EPYC).", "r²SCAN ΔSCF core-level binding energy from a ground state and a spin-polarised core-hole run (32 atoms, 4×4×4 k-mesh): 24 s on 16 vCPUs (AMD EPYC).", "Together these used 96 vCPU-minutes."]}}